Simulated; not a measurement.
{"formula": "BaNpO4(OH)·H2O", "space_group": "P-1", "property": "phonon spectrum", "method": {"name": "harmonic phonons by finite displacements in r²SCAN", "program": "The DFT code for the forces and phonopy 4.13 for the interpolation, with our own scripts for the force constants and sums", "known_error": "In our tests of r²SCAN on insulators without moments, the highest optical frequency at Γ, without any longitudinal shift, was typically 1.3% from the measured one (91 crystals) and the entropy at 298 K 1.2% (62), with nine in ten within about 6 and 4%, but one soft polar mode was 30% too low."}, "notes": ["The force constants are from frozen waves at 8 distinct wavevectors, on a superlattice that is at least 13 Å across.", "The LO–TO splitting is from Born charges and ε∞ found by perturbation theory with r²SCAN.", "The optical frequencies at Γ are without the shift of the longitudinal modes.", "The sums over the modes are given whether or not the crystal survives to each temperature, and leave out anharmonicity and thermal expansion.", "An instability between the calculated wavevectors could be missed, as could a weak one to a uniform strain.", "The Debye temperature is that of a Debye spectrum with the same mean frequency, and can lie far from the usual one, which rests on the sound waves.", "The dispersion's lines are in the reciprocal axes of the conventional cell, and run from Γ up to the wave that doubles the primitive cell. A point with * is interpolated, which is least sure for the lowest branches, and can make a real mode imaginary. At ζ = 0 the longitudinal modes have their shift for that direction.", "Wavevectors q are in the reciprocal axes of the conventional cell.", "The vibrations are calculated without spin–orbit coupling, which can shift them with such heavy atoms.", "We haven't tested the vibrations of any compound of Np, Pu, Am or Cm against measurement.", "The remaining notes are on the crystal's structure and ground state.", "Where empty 5f levels set the gap, that in r²SCAN can be far narrower than a hybrid functional's, and we haven't tested it against measurement.", "With spin–orbit coupling a gap in r²SCAN is usually too narrow, so it needn't be nearer the real one than the gap without."], "structure": {"cell": {"a": 6.79, "b": 7.009, "c": 7.406, "alpha": 89.58, "beta": 65.52, "gamma": 66.42}, "sites": [["Ba", "2i", 0.2089, 0.4601, 0.167], ["Np", "1a", 0, 0, 0], ["Np", "1h", 0.5, 0.5, 0.5], ["O", "2i", 0.0754, 0.2341, 0.9799], ["O", "2i", 0.2108, 0.4918, 0.54], ["O", "2i", 0.2475, 0.8418, 0.0712], ["O", "2i", 0.2938, 0.8658, 0.6585], ["O", "2i", 0.3207, 0.0808, 0.3245], ["O", "2i", 0.4648, 0.4384, 0.7554], ["H", "2i", 0.2667, 0.9543, 0.5612], ["H", "2i", 0.3443, 0.964, 0.2354], ["H", "2i", 0.4774, 0.061, 0.3121]], "relaxed_in": "r²SCAN", "starting_structure": "a calculated one from the Materials Project"}, "values": {"has_imaginary_modes": false, "highest_frequency_cm-1": 3625, "optical_frequencies_at_gamma_cm-1": [53, 71, 83, 96, 102, 106, 107, 111, 112, 127, 134, 135, 142, 142, 157, 161, 168, 188, 197, 198, 203, 208, 211, 215, 249, 264, 274, 306, 314, 344, 345, 352, 357, 360, 365, 377, 381, 485, 490, 522, 554, 608, 626, 664, 681, 689, 697, 709, 725, 739, 777, 845, 929, 952, 985, 1560, 1561, 3427, 3446, 3549, 3559, 3609, 3610], "highest_longitudinal_frequency_at_gamma_cm-1": 3625, "frequencies_at_zone_boundary_cm-1": {"q = (0, 1/2, 0)": [29, 44, 50, 53, 67, 76, 91, 97, 104, 107, 117, 120, 122, 123, 130, 143, 146, 156, 170, 171, 177, 183, 205, 207, 209, 217, 226, 240, 283, 284, 307, 313, 341, 346, 352, 359, 361, 371, 389, 391, 473, 483, 527, 551, 616, 624, 660, 693, 697, 709, 723, 743, 744, 781, 843, 933, 956, 984, 1560, 1565, 3428, 3447, 3552, 3559, 3609, 3614], "q = (1/2, 0, 1/2)": [34, 46, 52, 56, 62, 78, 88, 92, 100, 104, 112, 117, 124, 136, 140, 145, 152, 156, 168, 177, 178, 183, 192, 203, 206, 223, 228, 262, 265, 275, 312, 320, 341, 344, 352, 357, 360, 367, 380, 388, 488, 513, 515, 551, 604, 624, 646, 682, 700, 722, 733, 744, 772, 796, 851, 932, 948, 980, 1561, 1562, 3428, 3450, 3552, 3565, 3609, 3617], "q = (1/2, 1/2, 0)": [36, 57, 64, 65, 77, 80, 80, 83, 100, 102, 104, 114, 126, 127, 136, 137, 151, 153, 169, 175, 188, 190, 193, 204, 217, 218, 220, 261, 273, 280, 310, 313, 341, 343, 347, 357, 362, 367, 372, 392, 461, 489, 533, 574, 606, 626, 638, 695, 720, 726, 728, 744, 779, 780, 850, 938, 944, 977, 1560, 1564, 3428, 3455, 3550, 3560, 3607, 3623], "q = (0, 1/2, 1/2)": [39, 52, 54, 72, 78, 78, 79, 89, 103, 108, 112, 119, 125, 126, 135, 139, 148, 152, 167, 179, 187, 196, 200, 202, 202, 218, 219, 245, 256, 288, 307, 315, 347, 352, 353, 356, 364, 368, 371, 386, 472, 492, 530, 581, 614, 624, 657, 681, 687, 711, 716, 744, 772, 794, 839, 933, 949, 986, 1558, 1566, 3427, 3451, 3558, 3560, 3609, 3610], "q = (1/2, 1/2, 1/2)": [39, 48, 52, 61, 66, 71, 86, 88, 101, 103, 109, 117, 125, 130, 138, 148, 150, 151, 168, 175, 178, 184, 195, 197, 216, 217, 242, 244, 278, 280, 313, 313, 336, 341, 356, 360, 364, 368, 378, 382, 478, 487, 529, 536, 599, 635, 637, 709, 721, 731, 734, 745, 771, 772, 843, 937, 948, 979, 1560, 1566, 3428, 3452, 3552, 3562, 3609, 3618], "q = (0, 0, 1/2)": [40, 55, 56, 60, 71, 74, 91, 95, 108, 109, 113, 116, 120, 120, 131, 145, 147, 154, 170, 171, 174, 187, 196, 205, 212, 215, 228, 238, 279, 295, 308, 313, 342, 350, 357, 358, 361, 365, 377, 385, 487, 501, 533, 574, 616, 635, 657, 686, 697, 709, 710, 740, 766, 771, 843, 930, 953, 986, 1558, 1563, 3427, 3449, 3558, 3561, 3609, 3610], "q = (1/2, 0, 0)": [43, 55, 57, 58, 69, 78, 86, 86, 101, 105, 112, 119, 122, 131, 135, 146, 149, 153, 166, 168, 180, 188, 205, 205, 207, 210, 244, 251, 276, 282, 311, 313, 336, 344, 352, 355, 367, 370, 378, 384, 486, 502, 538, 543, 608, 610, 654, 684, 718, 730, 744, 751, 755, 766, 850, 936, 945, 978, 1559, 1564, 3428, 3453, 3550, 3561, 3607, 3618]}, "dispersion_cm-1": {"(ζ, 0, 0)": {"ζ = 0": [0, 0, 0, 59, 71, 83, 97, 102, 107, 111, 111, 113, 129, 135, 142, 142, 153, 157, 161, 168, 190, 197, 198, 205, 208, 211, 215, 249, 270, 276, 310, 319, 345, 346, 352, 357, 361, 377, 379, 384, 485, 503, 522, 554, 608, 626, 664, 682, 689, 707, 725, 739, 777, 777, 845, 929, 954, 985, 1559, 1564, 3427, 3452, 3550, 3559, 3609, 3613], "ζ = 1/4*": [26, 33, 47, 58, 72, 79, 87, 95, 102, 107, 110, 121, 126, 134, 143, 144, 148, 154, 164, 167, 181, 194, 200, 204, 207, 211, 234, 250, 273, 279, 311, 317, 339, 348, 352, 354, 365, 371, 380, 384, 486, 503, 526, 553, 607, 618, 656, 684, 709, 717, 726, 743, 767, 779, 848, 932, 950, 981, 1559, 1564, 3428, 3453, 3550, 3560, 3608, 3616], "ζ = 1/2": [43, 55, 57, 58, 69, 78, 86, 86, 101, 105, 112, 119, 122, 131, 135, 146, 149, 153, 166, 168, 180, 188, 205, 205, 207, 210, 244, 251, 276, 282, 311, 313, 336, 344, 352, 355, 367, 370, 378, 384, 486, 502, 538, 543, 608, 610, 654, 684, 718, 730, 744, 751, 755, 766, 850, 936, 945, 978, 1559, 1564, 3428, 3453, 3550, 3561, 3607, 3618]}, "(0, ζ, 0)": {"ζ = 0": [0, 0, 0, 56, 71, 84, 97, 102, 107, 111, 111, 114, 132, 135, 139, 142, 142, 157, 161, 168, 189, 197, 198, 203, 208, 211, 223, 249, 272, 283, 307, 314, 345, 346, 352, 357, 362, 377, 379, 394, 485, 490, 522, 554, 612, 626, 664, 684, 695, 709, 725, 739, 746, 777, 846, 929, 959, 985, 1559, 1564, 3427, 3446, 3551, 3559, 3609, 3614], "ζ = 1/4*": [22, 26, 42, 53, 66, 79, 91, 104, 107, 109, 111, 119, 126, 130, 133, 142, 146, 159, 164, 170, 181, 189, 203, 205, 209, 214, 223, 245, 277, 284, 307, 314, 342, 346, 353, 359, 361, 373, 384, 394, 479, 486, 524, 552, 614, 625, 662, 689, 696, 709, 724, 742, 745, 780, 844, 931, 957, 985, 1560, 1564, 3428, 3447, 3551, 3559, 3609, 3614], "ζ = 1/2": [29, 44, 50, 53, 67, 76, 91, 97, 104, 107, 117, 120, 122, 123, 130, 143, 146, 156, 170, 171, 177, 183, 205, 207, 209, 217, 226, 240, 283, 284, 307, 313, 341, 346, 352, 359, 361, 371, 389, 391, 473, 483, 527, 551, 616, 624, 660, 693, 697, 709, 723, 743, 744, 781, 843, 933, 956, 984, 1560, 1565, 3428, 3447, 3552, 3559, 3609, 3614]}, "(0, 0, ζ)": {"ζ = 0": [0, 0, 0, 54, 71, 84, 98, 102, 106, 107, 111, 113, 130, 135, 139, 142, 145, 157, 161, 168, 191, 197, 198, 203, 208, 211, 215, 249, 271, 294, 307, 315, 345, 347, 352, 357, 361, 375, 377, 389, 485, 502, 522, 554, 626, 633, 664, 681, 697, 700, 710, 739, 767, 777, 849, 929, 955, 985, 1559, 1562, 3427, 3447, 3559, 3560, 3609, 3611], "ζ = 1/4*": [25, 30, 47, 60, 67, 80, 92, 99, 106, 109, 111, 117, 125, 128, 136, 142, 146, 158, 162, 170, 183, 193, 196, 206, 210, 213, 220, 245, 275, 294, 307, 314, 342, 349, 354, 358, 360, 370, 377, 387, 487, 501, 530, 562, 620, 634, 661, 684, 697, 704, 711, 740, 765, 776, 846, 930, 954, 985, 1559, 1563, 3427, 3448, 3558, 3561, 3609, 3610], "ζ = 1/2": [40, 55, 56, 60, 71, 74, 91, 95, 108, 109, 113, 116, 120, 120, 131, 145, 147, 154, 170, 171, 174, 187, 196, 205, 212, 215, 228, 238, 279, 295, 308, 313, 342, 350, 357, 358, 361, 365, 377, 385, 487, 501, 533, 574, 616, 635, 657, 686, 697, 709, 710, 740, 766, 771, 843, 930, 953, 986, 1558, 1563, 3427, 3449, 3558, 3561, 3609, 3610]}}, "density_of_states": {"bin_width_cm-1": 200, "percent_of_modes": [35, 26, 6, 15, 6, 0, 0, 3, 0, 0, 0, 0, 0, 0, 0, 0, 0, 6, 3]}, "mean_frequency_cm-1": 682, "mean_frequency_by_element_cm-1": {"Ba": 97, "Np": 164, "O": 373, "H": 1666}, "debye_temperature_of_the_mean_frequency_K": 1308, "widest_gap_cm-1": 1861, "branch_groups": [{"branches": 30, "range_cm-1": [0, 295], "kinetic_energy_percent": {"O": 60, "Ba": 20, "Np": 17}}, {"branches": 2, "range_cm-1": [306, 320], "kinetic_energy_percent": {"O": 93}}, {"branches": 8, "range_cm-1": [336, 411], "kinetic_energy_percent": {"O": 91}}, {"branches": 4, "range_cm-1": [461, 581], "kinetic_energy_percent": {"O": 59, "H": 40}}, {"branches": 3, "range_cm-1": [599, 664], "kinetic_energy_percent": {"H": 86, "O": 14}}, {"branches": 7, "range_cm-1": [681, 804], "kinetic_energy_percent": {"O": 76, "H": 18}}, {"branches": 1, "range_cm-1": [839, 853], "kinetic_energy_percent": {"H": 95}}, {"branches": 2, "range_cm-1": [929, 960], "kinetic_energy_percent": {"H": 94}}, {"branches": 1, "range_cm-1": [977, 986], "kinetic_energy_percent": {"H": 98}}, {"branches": 2, "range_cm-1": [1558, 1566], "kinetic_energy_percent": {"H": 93}}, {"branches": 1, "range_cm-1": [3427, 3428], "kinetic_energy_percent": {"H": 95}}, {"branches": 1, "range_cm-1": [3446, 3455], "kinetic_energy_percent": {"H": 95}}, {"branches": 2, "range_cm-1": [3549, 3566], "kinetic_energy_percent": {"H": 94}}, {"branches": 2, "range_cm-1": [3607, 3625], "kinetic_energy_percent": {"H": 93}}], "zero_point_energy_meV_per_atom": 126.8, "vibrational_free_energy_meV_per_atom": {"50 K": 126, "100 K": 124, "200 K": 113, "298 K": 95, "600 K": 9, "1000 K": -154}, "vibrational_entropy_J_per_K_mol_atoms": {"50 K": 2.3, "100 K": 6.7, "200 K": 14.4, "298 K": 20.5, "600 K": 33.6, "1000 K": 44.4}, "isochoric_heat_capacity_J_per_K_mol_atoms": {"50 K": 4.1, "100 K": 8.6, "200 K": 13.8, "298 K": 16.7, "600 K": 20.4, "1000 K": 22.1}, "isochoric_specific_heat_at_298_K_J_per_g_K": 0.387, "mean_on_site_force_constant_N_per_m": {"Ba": 94, "Np": 883, "O": 271, "H": 266}, "rms_displacement_along_one_axis_at_298_K_Å": {"Ba": 0.105, "Np": 0.089, "O": 0.13, "H": 0.204}, "rms_displacement_along_one_axis_at_0_K_Å": {"Ba": 0.039, "Np": 0.03, "O": 0.069, "H": 0.148}, "rms_displacement_by_axis_at_298_K_Å": {"Ba": {"a": 0.096, "b": 0.108, "c": 0.095}, "Np": {"a": 0.085, "b": 0.091, "c": 0.085}, "O": {"a": 0.128, "b": 0.128, "c": 0.126}, "H": {"a": 0.223, "b": 0.192, "c": 0.201}}}, "ground_state": {"method": "r²SCAN", "program": "dft", "energy_above_hull_meV_per_atom": 30, "magnetic_order": "none"}, "notes_on_the_results": {"notes": ["The zone's boundary is listed only where a wave doubles the cell. The softest mode there has 44% of its kinetic energy on Ba, 42% on Np and 15% on O."]}, "run_times": {"this_property": ["r²SCAN single point, 313 runs: from 17 s (22 atoms, 96 k-points) to 2.9 min (44 atoms, 48 k-points) on 16 vCPUs, summing to 7.7 h.", "r²SCAN DFPT permittivity and Born charges with their ground state (22 atoms, 60 k-points, 96-point k-mesh for the field's response in a reduced basis): 8.1 min on 16 vCPUs (Intel Xeon).", "phonopy, phonon spectrum and thermal properties from given force constants (22 atoms): 12 s on 4 vCPUs (AMD EPYC).", "phonopy, phonon density of states from given force constants (22 atoms): 5 s on 4 vCPUs (AMD EPYC).", "phonopy, phonon dispersion from given force constants (22 atoms): 1 s on 4 vCPUs (AMD EPYC).", "Together these used 125 vCPU-hours."]}}